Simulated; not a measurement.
{"formula": "MoF5", "space_group": "C2/m", "property": "relaxed structure and ground state", "method": {"name": "MS2", "program": "VASP 6.6.1", "in_general": "The crystal is relaxed with density functional theory in VASP, a plane-wave PAW code, using MS2, a meta-GGA functional, with spin. DFT starts from a learned potential's guess (PET-MAD or PET-OMat) where that lies near the starting structure, and from the starting structure too where the guess goes far. A few collinear magnetic orders are tried wherever a moment survives, and the relaxation keeps the starting symmetry unless such an order lowers it. All this is at 0 K, for perfectly ordered crystals, without zero-point energy, spin–orbit coupling, a Hubbard U or long-range dispersion forces. VASP gives the energies, forces and stresses, and our own optimiser moves the atoms and the cell, with the stress corrected for the finite cutoff. In our tests, runs on one structure settled in states up to 0.17 eV per atom apart, and volumes were up to 8% too small."}, "values": {"volume_Å3_per_atom": 16.56, "density_g_per_cm3": 3.19, "formation_energy_eV_per_atom": -2.429, "band_gap_eV": 1.07, "least_direct_gap_eV": 1.09, "magnetic_order": "ferrimagnetic", "net_spin_moment_μB_per_formula_unit": 0.0, "largest_atomic_spin_moment_μB": 0.46}, "structure": {"cell": {"a": 9.851, "b": 14.401, "c": 5.606, "beta": 91.97}, "sites": [["Mo", "4g", 0, 0.2021, 0], ["Mo", "4i", 0.2598, 0, 0.7678], ["F", "4i", 0.1456, 0, 0.5071], ["F", "4i", 0.3172, 0, 0.079], ["F", "8j", 0.0883, 0.1802, 0.2837], ["F", "8j", 0.1174, 0.2907, 0.8909], ["F", "8j", 0.1296, 0.1014, 0.8814], ["F", "8j", 0.1259, 0.4082, 0.3333]], "relaxed_in": "MS2", "starting_structure": "a calculated one from the Materials Project", "before_relaxation": {"space_group": "C2/m", "cell": {"a": 9.505, "b": 14.109, "c": 5.052, "beta": 96.62}, "sites": [["Mo", "4g", 0, 0.2069, 0], ["Mo", "4i", 0.2596, 0, 0.7422], ["F", "4i", 0.1328, 0, 0.4434], ["F", "4i", 0.3372, 0, 0.0886], ["F", "8j", 0.1055, 0.1878, 0.3192], ["F", "8j", 0.1186, 0.2966, 0.8807], ["F", "8j", 0.1272, 0.1024, 0.8696], ["F", "8j", 0.1272, 0.4053, 0.3667]]}}, "notes_on_the_results": {"notes": ["Relaxed MoF₅: space group C2/m, 24 atoms in the primitive cell, 16.56 Å³ per atom, 3.19 g/cm³", "Neighbours: Mo1 has 6 F (2 at 1.81, 2 at 1.84 and 2 at 2.06 Å) [MoF₆ octahedron, uneven bonds, angles 83 to 97°]. Mo2 has 6 F (4 at 1.81 to 1.84 and 2 at 2.06 Å) [MoF₆ octahedron, uneven bonds, angles 83 to 97°]. F1, F2, F3, F4 and F6 have 1 Mo at 1.81 to 1.84 Å. F5 has 2 Mo at 2.06 Å (179° apart).", "The strongest bonds, judged by their lengths, form separate Mo₄F₂₀ groups, and the shortest contact between those is F–F at 2.87 Å.", "Formation energy: −2.429 eV per atom, from bcc Mo (space group Im-3m) and F₂ molecules.", "Magnetism: ferrimagnetic, with no net moment. Its opposed Mo moments are equal, as in an antiferromagnet, and it counts as ferrimagnetic only because no symmetry relates their sites. Spins are opposed in all of the Mo1–Mo2 pairs at 4.12 Å and in all at 5.05 Å. The pairs that F bridges at over 140° are Mo–F–Mo at 4.12 Å (179°), all opposed. The moments within atomic spheres, whose radii are about 0.4 of each atom's shortest bond and so grow with it, are Mo1 0.46, Mo2 −0.46, F4 0.06, F6 −0.06 μB.", "No state is clearly lower than this one, of those found from 18 collinear starts. On the structure relaxed from parallel spins, rougher runs with fewer k-points give the states these energies in meV per Mo, by the share of pairs that are opposed: all of Mo1–Mo2 at 4.13 Å, none at 5.05 Å and all of Mo1–Mo1 at 5.59 Å, −32; all of Mo1–Mo2 at 4.13 Å, half at 5.05 Å and all of Mo1–Mo1 at 5.59 Å, −27; all of Mo1–Mo2 at 4.13 Å, none at 5.05 Å and none of Mo1–Mo1 at 5.59 Å, −27; this order (all of Mo1–Mo2 at 4.13 Å, all at 5.05 Å and none of Mo1–Mo1 at 5.59 Å), −26; parallel, 0. With each relaxed and with the full k-points, this state lies 27 meV per Mo below parallel spins. The list leaves out further states, from −27 up.", "Band gap (MS2): 1.07 eV, from the top of the valence bands at Γ in the spin of the negative moments to the bottom of the conduction bands at Γ in the other. The least direct gap within one spin is 1.09 eV, at the zone-boundary point k = (0.5, 0.5, −0.5). Here k is in the reciprocal axes of the conventional cell."]}, "run_times": {"this_calculation": ["VASP, MS2 single point, 2 runs (24 atoms, light settings): 9.6 min (16 k-points, spin-polarised) and 67 min (24 k-points) on 4 vCPUs.", "VASP, MS2 single point, 22 runs (spin-polarised): from 2.5 min (24 atoms, 24 k-points, light settings) to 38 min (48 atoms, 12 k-points, light settings) on 16 vCPUs, summing to 4.8 h.", "The learned potential PET-OMat, finite-difference Hessian to precondition DFT's relaxation, 11 runs: from 9 s (24 atoms) to 19 s (48 atoms) on 4 vCPUs (AMD EPYC), summing to 2.5 min.", "VASP, MS2 relaxation, 5 runs (24 atoms, spin-polarised): from 14 min (16 k-points, 4 steps) to 63 min (36 k-points, 12 steps) on 16 vCPUs (AMD EPYC), summing to 3.1 h.", "VASP, MS2 relaxation, 6 runs (spin-polarised): from 14 min (24 atoms, 54 k-points, 3 steps) to 1.9 h (48 atoms, 8 k-points, 7 steps) on 32 vCPUs (AMD EPYC), summing to 6.6 h.", "VASP, MS2 single point with band energies (24 atoms, 64 k-points, bands at 96 k-points, spin-polarised): 41 min on 16 vCPUs (AMD EPYC).", "Together these used 355 vCPU-hours."]}}